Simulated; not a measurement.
{"material": "amorphous LaAlO₃", "defect": "interstitial H", "method": "These results are calculated by density functional theory, in the hybrid HSE06 unless a key names another functional. The film is modelled by 6 periodic cells, with no surface, which were chosen from 8 for a low energy and a wide gap. First the learned potential PET-MAD-S 1.6 quenched them from the melt at about 60 K/ps, with springs to keep hot anions from pairing. r²SCAN then aged each by keeping whichever of over 100 local disturbances lowered it, and r²SCAN+rVV10 relaxed it to zero stress. Plain r²SCAN then relaxed its atoms once more. Each site is a random hollow of a cell. The film only relaxes about the defect, and isn't melted or annealed with it, so an impurity that was there during growth may be bonded otherwise. The search can move the defect by a bond or more, and to another place at each charge. Our plane-wave PAW DFT code relaxed each charge at fixed volume and spin, first in r²SCAN (500 eV) from distorted starts and from the neighbouring charges' structures, and then in HSE06 (450 eV) from the best of those, at the k-point (¼, ¼, ¼), with Γ too for the band edges. Spin–orbit coupling and zero-point motion are left out. Charged cells have Kumagai and Oba's correction, and vertical levels that of Gake et al., both in our own code, with the film's dielectric constants from perturbation theory in r²SCAN, at Γ in one to three of its cells.", "known_error": "In our tests, mostly on vacancies, H and main-group guests in oxides and nitrides, a site's thermodynamic level in HSE06 moved by 0.05 eV in VASP at the same structures (root mean square), by 0.2 in a cell four times as large, and by 0.2 with 60% more starts, which moved a mean of six sites by 0.1. Most hardly moved, and a few by 1 eV or more. Those starts moved HSE06's vertical levels by 0.4 eV, and formation energies in both HSE06 and r²SCAN by 0.2, apart from two sites in Si₃N₄. Where we compared them, HSE06's gaps of such cells lay from about 1.5 eV under measured ones (SiO₂ and AlN) to about 1 over (Nb₂O₅), so whether a level near an edge is in a real film's gap isn't settled.", "check_against_measurements": "In HSE06, eleven vertical levels in amorphous oxides were 0.9 eV from measured absorption, photoemission and detrapping energies (root mean square), which misses our bar of 0.6, though an absorption also has the attraction that these leave out. The error in a change was 1.2 eV, against 2.1 for predicting none. HSE06's thermodynamic levels in two silicate glasses failed against redox potentials in melts: under 80% of pairs were in order, and changes were worse than predicting none. A melt compensates each charge and these cells don't, and the errors follow the defect's charge, by about 1 eV for each unit.", "definitions": "A level is the Fermi level at which two relaxed charges are equal in energy, whatever barrier lies between them. A vertical level keeps the atoms of its first charge, and has no attraction between electron and hole. Each method's edges are its own highest filled and lowest empty levels of the same cell with nothing added. They can be tail states, and they and the film's own traps can lie on the miscoordinated atoms that a fast quench leaves. U is the level at which a charge gains an electron less that at which it loses one. It is given only at sites where every carrier is on or beside the defect, so its mean needn't be the difference of the mean levels. A carrier counts as spread if under about half of it lies in a sphere of 15 atoms' volume. So small a cell can't hold a shallow, hydrogen-like state. A state with no unpaired electron is spin-restricted. Each method has its own state of each charge, which is the lowest that it found, except that one with a spread carrier has to be 0.7 eV lower to count, and one with a carrier trapped elsewhere 0.5 eV. Charges that weren't tried can be lower, as the film itself can trap further carriers. A bond is any contact within 0.45 Å of the covalent radii's sum that no third atom bridges at over 80°. Formation energies have the Fermi level at the method's own valence edge, and exchange atoms with H₂ molecules. They leave out what the glass itself gained, where undoing the defect shows a gain.", "charges_tried": ["+1", "0", "−1"], "sites": 6, "levels": [{"charges": "+1/0", "above_valence_edge_in_hse06_ev": {"mean": 4.75, "standard_deviation": 0.28, "sites": 6}, "below_conduction_edge_in_hse06_ev": {"mean": 0.51, "standard_deviation": 0.25, "sites": 6}, "above_valence_edge_by_site_in_hse06_ev": [4.93, 4.88, 5.12, 4.68, 4.37, 4.53], "above_valence_edge_where_all_carriers_are_on_or_beside_the_defect_in_hse06_ev": {"mean": 4.86, "standard_deviation": 0.25, "sites": 4}, "above_valence_edge_in_r2scan_ev": {"mean": 3.91, "standard_deviation": 0.29, "sites": 6}, "notes_on_hse06": ["At 2 of the 6 sites a carrier lies mainly on the film's atoms beyond the defect's first neighbours at charge 0, in a trap that the film has anyway or that the defect made."]}, {"charges": "0/−1", "above_valence_edge_in_hse06_ev": {"mean": 2.38, "standard_deviation": 0.81, "sites": 6}, "below_conduction_edge_in_hse06_ev": {"mean": 2.89, "standard_deviation": 0.77, "sites": 6}, "above_valence_edge_by_site_in_hse06_ev": [1.96, 1.48, 2.44, 3.76, 2.74, 1.9], "above_valence_edge_where_all_carriers_are_on_or_beside_the_defect_in_hse06_ev": {"mean": 1.95, "standard_deviation": 0.39, "sites": 4}, "above_valence_edge_in_r2scan_ev": {"mean": 1.57, "standard_deviation": 0.73, "sites": 6}, "notes_on_hse06": ["At 2 of the 6 sites a carrier lies mainly on the film's atoms beyond the defect's first neighbours at charge 0, in a trap that the film has anyway or that the defect made."]}, {"charges": "+1/−1", "above_valence_edge_in_hse06_ev": {"mean": 3.57, "standard_deviation": 0.39, "sites": 6}, "below_conduction_edge_in_hse06_ev": {"mean": 1.7, "standard_deviation": 0.34, "sites": 6}, "above_valence_edge_by_site_in_hse06_ev": [3.44, 3.18, 3.78, 4.22, 3.55, 3.22], "above_valence_edge_in_r2scan_ev": {"mean": 2.74, "standard_deviation": 0.36, "sites": 6}}], "vertical_levels": [{"from_charge": "0", "to_charge": "+1", "above_valence_edge_in_hse06_ev": {"mean": 3.42, "standard_deviation": 0.25, "sites": 4}, "below_conduction_edge_in_hse06_ev": {"mean": 1.84, "standard_deviation": 0.29, "sites": 4}, "above_valence_edge_by_site_in_hse06_ev": [3.56, 3.05, 3.47, null, null, 3.59], "notes_on_hse06": ["At 2 of the 6 sites there is no value, as a carrier lay away from the defect, the orbital nearest the gap wasn't the defect's, the changed state wasn't found on it, or a calculation failed. The mean leaves such sites out."]}, {"from_charge": "−1", "to_charge": "0", "above_valence_edge_in_hse06_ev": {"mean": 0.3, "standard_deviation": 0.24, "sites": 4}, "below_conduction_edge_in_hse06_ev": {"mean": 4.98, "standard_deviation": 0.19, "sites": 4}, "above_valence_edge_by_site_in_hse06_ev": [0.22, null, 0.15, 0.65, null, 0.17], "notes_on_hse06": ["At 2 of the 6 sites there is no value, as a carrier lay away from the defect, the orbital nearest the gap wasn't the defect's, the changed state wasn't found on it, or a calculation failed. The mean leaves such sites out."]}], "u_by_charge_in_hse06_ev": {"0": {"mean": -2.92, "standard_deviation": 0.35, "sites": 4}}, "states_in_hse06": [{"charge": "+1", "sites_by_where_its_carriers_lie": {"on or beside the defect": 6}, "sites_where_it_is_the_lowest_of_the_charges_tried_somewhere_in_the_gap": 6, "sites_by_unpaired_electrons": {"0": 6}, "bonds_of_the_added_H": {"O": {"mean_number": 1.0, "mean_length_angstrom": 0.97}, "La": {"mean_number": 0.3, "mean_length_angstrom": 2.72}}, "formation_energy_in_hse06_ev": {"mean": -3.19, "standard_deviation": 0.48, "sites": 6}, "formation_energy_in_r2scan_ev": {"mean": -2.36, "standard_deviation": 0.43, "sites": 6}}, {"charge": "0", "sites_by_where_its_carriers_lie": {"on or beside the defect": 4, "some trapped elsewhere in the film": 2}, "sites_where_it_is_the_lowest_of_the_charges_tried_somewhere_in_the_gap": 0, "sites_by_unpaired_electrons": {"1": 6}, "sites_by_element_with_most_spin": {"H": 4, "La": 2}, "the_guests_spin_and_bonds_are_of": "the 4 of these sites with no carrier elsewhere", "spin_on_the_added_H_where_the_state_has_unpaired_electrons": {"mean": 0.37, "standard_deviation": 0.03, "sites": 4}, "bonds_of_the_added_H": {"O": {"mean_number": 1.0, "mean_length_angstrom": 1.01}}, "formation_energy_in_hse06_ev": {"mean": 1.57, "standard_deviation": 0.62, "sites": 6}, "formation_energy_in_r2scan_ev": {"mean": 1.55, "standard_deviation": 0.58, "sites": 6}}, {"charge": "−1", "sites_where_it_is_the_lowest_of_the_charges_tried_somewhere_in_the_gap": 6, "sites_by_unpaired_electrons": {"0": 6}, "bonds_of_the_added_H": {"La": {"mean_number": 2.2, "mean_length_angstrom": 2.44}, "Al": {"mean_number": 0.3, "mean_length_angstrom": 1.79}}, "formation_energy_in_hse06_ev": {"mean": 3.95, "standard_deviation": 0.46, "sites": 6}, "formation_energy_in_r2scan_ev": {"mean": 3.12, "standard_deviation": 0.48, "sites": 6}}], "film": {"cells": 6, "atoms_in_a_cell": {"Al": 21, "La": 21, "O": 63}, "atoms_of_all_its_cells_by_number_of_bonds_in_r2scan": {"Al": {"4": 109, "5": 17}, "La": {"5": 3, "6": 33, "7": 62, "8": 23, "9": 5}, "O": {"3": 127, "4": 239, "5": 12}}, "density_in_r2scan_rvv10_g_per_cm3": 4.96, "static_dielectric_constant_in_r2scan": 16.1, "electronic_dielectric_constant_in_r2scan": 3.51, "gap_in_hse06_ev": 5.27, "gap_in_r2scan_ev": 4.18, "cells_found_to_trap_one_hole_stably_with_nothing_added_in_hse06": "6 of 6", "level_of_that_hole_above_valence_edge_in_hse06_ev": {"mean": 0.91, "standard_deviation": 0.12, "sites": 6}, "cells_found_to_trap_one_electron_stably_with_nothing_added_in_hse06": "6 of 6", "level_of_that_electron_above_valence_edge_in_hse06_ev": {"mean": 4.81, "standard_deviation": 0.15, "sites": 6}}, "run_times": ["a batch of r²SCAN relaxations in our DFT code, 137 runs (105 to 106 atoms): 17 to 2,180 s each on 16 vCPUs (AMD EPYC).", "a batch of r²SCAN single points in our DFT code, 6 runs (105 atoms): 11 to 14 s each on 16 vCPUs (AMD EPYC).", "a batch of HSE06 relaxations in our DFT code, 37 runs (2 to 106 atoms): 13 to 1,296 s each on 16 vCPUs (AMD EPYC).", "a batch of HSE06 single points in our DFT code, 12 runs (105 to 106 atoms): 31 to 416 s each on 16 vCPUs (AMD EPYC)."]}